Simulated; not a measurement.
{"formula": "Bi2FeO6", "space_group": "P4_2/mnm", "property": "relaxed structure and formation energy", "method": {"name": "r²SCAN", "program": "dft", "known_error": "On oxides and halides in our tests, it missed measured formation enthalpies by 0.07 eV per atom and volumes by 1% on average. Its competing phases and elements may have used any of our builds. Put on one zero, their energies agreed within 0.13 meV per atom in nine of ten, but about one magnetic run in fifty ended in another state."}, "notes": ["A learned potential took the relaxation's first steps, and DFT finished it. No distortion of lower symmetry was looked for, except any that an order of spins or orbitals brings, so the crystal may be unstable against one.", "The values with spin–orbit coupling rest on a further run, with no atom moved and the spins started along c. All the others leave it out. In our tests on four compounds of Pb, formation energies lay 0.12 eV per atom below measured enthalpies on average without the coupling, and 0.03 below with it.", "The hull is built from a list of measured and predicted phases of these elements, in the same method. Most of those were relaxed by a learned potential and then loosely by DFT, which in a few left the potential's cell as it was.", "In our tests the cohesive energies of 22 transition metals missed by 0.4 eV per atom on average, and a compound carries its elements' errors in proportion.", "Without spin–orbit coupling, which lowers free atoms of Tl, Pb, Bi and Po, the cohesive energy is too high.", "A label such as O1 counts that element's sites, in the structure's order.", "Our list of phases has no other structure of this formula, so none was compared.", "Without a U, r²SCAN can turn an insulating oxide or halide with moments into a metal.", "r²SCAN can give a metal moments that are too large, or that the real one lacks, and can choose the wrong order."], "caution": "Some of these results are doubtful; see the notes after them.", "structure": {"cell": {"a": 4.873, "c": 9.885}, "sites": [["Bi", "4e", 0, 0, 0.3337], ["Fe", "2a", 0, 0, 0], ["O", "4f", 0.2933, 0.2933, 0], ["O", "8j", 0.3126, 0.3126, 0.3429]], "relaxed_in": "r²SCAN", "before_relaxation": {"source": "a guess, made by putting other elements into another crystal's structure, and relaxing or resizing it with learned potentials", "space_group": "P4_2/mnm", "cell": {"a": 4.889, "c": 9.872}, "sites": [["Bi", "4e", 0, 0, 0.3338], ["Fe", "2a", 0, 0, 0], ["O", "4f", 0.2925, 0.2925, 0], ["O", "8j", 0.3144, 0.3144, 0.3445]]}}, "values": {"formation_energy_eV_per_atom": -1.129, "energy_above_hull_meV_per_atom": 78, "cohesive_energy_eV_per_atom": 4.05, "band_gap_eV": 0.0, "states_at_fermi_level_per_eV_per_atom": 0.23, "unenhanced_sommerfeld_coefficient_mJ_per_K2_per_mol_of_atoms": 0.55, "density_g_per_cm3": 8.06, "volume_Å3_per_atom": 13.04, "magnetic_order": "antiferromagnetic", "kind_of_order_is_decided_in_this_method": true, "net_moment_μB_per_formula_unit": 0.0, "formation_energy_with_spin_orbit_eV_per_atom": -1.022, "band_gap_with_spin_orbit_eV": 0.0, "states_at_fermi_level_with_spin_orbit_per_eV_per_atom": 0.23, "dimensions_of_bonding": 3, "is_polar": false, "nearest_neighbours_Å": {"Fe–O": 2.02, "Bi–O": 2.16}, "neighbours": {"Bi": "6 O (2 at 2.16, 2 at 2.17 and 2 at 2.18 Å) [BiO₆ octahedron, angles 73 to 103°]", "Fe": "6 O at 2.02 Å [FeO₆ octahedron, angles 79 to 101°]", "O1": "1 Fe at 2.02 Å and 2 Bi at 2.18 Å", "O2": "1 Fe at 2.02 Å and 2 Bi at 2.16 and 2.17 Å"}, "shortest_distances_of_other_pairs_Å": {"Bi–Bi": 3.29, "Bi–Fe": 3.3}, "lowest_mixture_of_other_formulas": [{"formula": "BiO2", "space_group": "C2/c", "share_of_atoms": 0.667, "formation_energy_eV_per_atom": -1.1, "structure_is_from": "the Materials Project"}, {"formula": "FeO2", "space_group": "P4_2/mnm", "share_of_atoms": 0.333, "formation_energy_eV_per_atom": -1.422, "structure_is_from": "our own calculations"}], "energy_above_that_mixture_meV_per_atom": 78}, "notes_on_the_results": {"notes": ["The states at the Fermi level are averaged over about 0.1 eV. Its bands overlap so little that this average may be what gives it most of them, so they and the Sommerfeld coefficient are only rough.", "In r²SCAN+U the crystal comes out ferromagnetic instead.", "Through its 6 O, Bi shares edges with 1 Bi and 1 Fe, and corners with 4 Bi (Bi–O–Bi 124°) and 4 Fe. Through its 6 O, Fe shares edges with 2 Bi, and corners with 8 Bi.", "The formation energy is relative to rhombohedral Bi, ferromagnetic bcc Fe and O₂ molecules.", "The relaxed crystal is itself among the listed phases, one built by analogy with a form of FeSb₂O₆.", "In its magnetic order, a distortion shifts atoms by up to 0.06 Å, which is averaged out in the structure that is given. Before that averaging, Fe has 6 O at 1.96 to 2.09 Å.", "It has no gap, as the valence and conduction bands overlap, by at least 0.06 eV.", "With spin–orbit coupling it has no gap, as the valence and conduction bands overlap by at least 0.06 eV. Without it there is none, as they overlap by at least 0.06 eV. The two overlaps come from different k-points, so a change in them needn't all be the coupling's."]}, "run_times": {"relaxation_and_ground_state": ["The learned potential PET-OMat, first guess at the structure, which DFT may not use (18 atoms): 9 s on 4 vCPUs (AMD EPYC).", "r²SCAN single point, 3 runs (18 atoms): from 9 s (128 k-points, light settings) to 17 s (128 k-points, spin-polarised, light settings) on 4 vCPUs (AMD EPYC), summing to 40 s.", "r²SCAN single point, 13 runs (spin-polarised): from 10 s (18 atoms, 128 k-points, light settings) to 3.2 min (72 atoms, 216 k-points) on 16 vCPUs (AMD EPYC), summing to 11 min.", "r²SCAN relaxation, 5 runs (spin-polarised): from 22 s (18 atoms, 192 k-points, 6 steps) to 2.6 min (72 atoms, 48 k-points, 9 steps) on 16 vCPUs (AMD EPYC), summing to 6.2 min.", "r²SCAN single point with band energies, 3 runs (72 atoms, 216 k-points, spin-polarised): from 5.3 min (bands at 30 k-points) to 7.5 min (bands at 100 k-points) on 16 vCPUs (AMD EPYC), summing to 19 min.", "r²SCAN single point with density of states (72 atoms, 30 k-points, 240-point k-mesh for the density of states, spin-polarised): 2.8 min on 16 vCPUs (AMD EPYC).", "r²SCAN+SOC single point with density of states (72 atoms, 30 k-points, 240-point k-mesh for the density of states): 11 min on 16 vCPUs (AMD EPYC).", "r²SCAN+SOC single point with band energies (72 atoms, 30 k-points, bands at 14 k-points): 6.2 min on 16 vCPUs (AMD EPYC).", "Together these used 15 vCPU-hours."]}}